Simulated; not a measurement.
{"formula": "Ba2BN2F", "space_group": "Pnma", "property": "point defect", "of": {"defect": "K on Ba's site", "site": ["Ba", "4c", 0.1777, 0.25, 0.5144]}, "method": {"name": "r²SCAN supercell at one k-point, searched from several starting structures in PBEsol, relaxed in VASP, given its energies by single points in our DFT code, corrected for its size, and set against HSE06's band edges", "program": "VASP 6.6.1 for the supercells' structures, with our DFT code for their energies, our DFT code for the band edges and the permittivity, and pydefect 0.10.1 for the correction", "known_error": "Twenty-four acceptors' levels were 0.26 eV from measured ones on average, and mostly too deep, and localised holes were up to 0.8 eV too deep; formation energies were 0.5 eV off for Schottky and Frenkel pairs, nearly all in halides, and a like calculation of neutral oxygen vacancies was 0.8 eV off. All those tests but the oxygen vacancies' had VASP's energies for the supercells, and not our DFT code's. The cells weren't relaxed again in our DFT code, which would usually change the energies only slightly. A capture's relaxation and emission peak are more sensitive to that."}, "notes": ["Charges from +1 to −1 were calculated, in a supercell of 72 atoms whose images lie 10.5 Å apart. There, at one mean-value k-point, away from Γ, VASP relaxed nine defect structures with PBEsol, and then, with r²SCAN, the best at each charge that the defect held. A relaxation stops, often at its first step in the second functional, once it is predicted to gain under 4 meV more in the first or 8 meV in the second, and that gain is counted. One that runs out of steps may have up to 50 meV left. The size correction (after Kumagai and Oba) uses a static permittivity of 12.8 to 13.0 by axis. Of two sites it is on the one that is lowest at a charge of −1, by 0.14 eV in PBEsol. Its other charges were started only there, and on another site its levels may differ.", "The remaining notes are on the crystal's structure and ground state.", "The gap in r²SCAN is typically 20 to 30% too narrow, by our tests."], "caution": "Some of these results are doubtful; see the notes after them.", "values": {"host_band_gap_eV": 3.69, "stable_charges": [0, -1], "further_charges_may_be_stable": true, "transition_levels": [{"charges": "0/-1", "above_valence_band_eV": 0.79, "below_conduction_band_eV": 2.9, "kind": "hole localised at the defect"}], "formation_energy_with_fermi_level_at_valence_band_top_eV": {"0": 1.92, "-1": 2.72}, "formation_energy_with_fermi_level_in_mid_gap_eV": 0.87, "growth_for_these_energies": {"favours_the_defect": "most", "chemical_potentials_from_elements_at_0_K_eV": {"K": -0.16, "Ba": -1.17}, "in_equilibrium_with": ["N₂ gas at 1000 K and 1 bar", "solid Ba₈B₅N₁₀F from the Materials Project", "solid BN from the Materials Project", "solid KF from the Materials Project"]}, "unpaired_electrons": {"0": 1, "-1": 0}, "capture_of_a_carrier": {"charge_before": 0, "captures": "electron", "zero_phonon_line_eV": 2.9, "relaxation_energy_eV": 0.63, "mean_phonon_energy_meV": 46, "huang_rhys_factor": 13.6, "classical_barrier_to_nonradiative_capture_eV": 2.06, "emission_peak_if_radiative_eV": 2.27, "emission_width_at_300_K_eV": 0.47}}, "structure": {"cell": {"a": 10.607, "b": 4.192, "c": 10.536}, "sites": [["Ba", "4c", 0.0287, 0.25, 0.1654], ["Ba", "4c", 0.1777, 0.25, 0.5144], ["B", "4c", 0.2226, 0.25, 0.8299], ["N", "4c", 0.1422, 0.25, 0.9293], ["N", "4c", 0.3111, 0.25, 0.7397], ["F", "4c", 0.4495, 0.25, 0.0949]], "relaxed_in": "r²SCAN", "starting_structure": "a guess, made by putting other elements into another crystal's structure, and relaxing or resizing it with learned potentials"}, "ground_state": {"method": "r²SCAN", "program": "our DFT code", "energy_above_hull_meV_per_atom": 0, "magnetic_order": "none"}, "notes_on_the_results": {"notes": ["Aligned by the mean electrostatic potential, HSE06's valence-band top lies 0.48 eV below r²SCAN's, and its conduction-band bottom 0.32 eV above r²SCAN's, whose gap is 2.89 eV with the supercell's settings. Unless it is said below, a deep level stays put while those edges move, so its depth changes by that edge's shift.", "The formation energies and levels are from single points in our DFT code with r²SCAN, at the same k-point, on the structures that VASP relaxed: the perfect cell's and the defect's at charges of 0 and −1, and also as the trapped hole distorts it. The elements' energies are our DFT code's too, as the chemical potentials are. The structures, the spins, the orbitals that decide which states count and the relaxation that follows a capture are VASP's. So are r²SCAN's own gap and band edges above, and the energy by which the perfect crystal traps a carrier, which therefore compares only roughly with the energies here.", "At the level (0/−1) the hole is localised on and around one N (one with 1 B and 4 Ba neighbours). Its energy is taken from the orbital that it empties, in the distorted cell with that orbital filled, since r²SCAN would spread it out, and moves with the valence-band top from r²SCAN to HSE06. It isn't known whether the defect can turn positive, since no starting structure put a second hole into the first one's distortion.", "At a charge of −1, it has 3 F at 2.63 to 2.72 Å, 3 N at 3.01 to 3.14 Å and 2 B at 3.17 Å, where Ba had 3 F at 2.63 to 2.68 Å, 3 N at 2.76 to 2.97 Å and 2 B at 3.05 Å. At a charge of 0 the defect has the localised hole. 43% of its orbital is on one N, with 39% on another N nearby. The first N's bond to B, of 1.34 Å, hardly changes, and its 4 bonds to Ba, of 2.76 to 3.54 Å, lengthen by between 0.06 and 0.14 Å.", "At a charge of 0 the defect can capture an electron from the conduction-band bottom, which frees 2.90 eV. The atoms then move, by 3.2 amu^½ Å in mass-weighted distance, and give 0.63 eV to phonons, so the emission peaks at 2.27 eV. Of that relaxation, 0.30 eV is the correction for the cell's size, mostly for the ions' polarisation beyond it. The motion and its forces are only those within the cell. By the forces that set off that motion, the phonons' mean energy is 46 meV, and so the Huang–Rhys factor is 14. That makes the band 0.40 eV wide at half its height in the cold, and 0.47 eV at 300 K. The two states' parabolas cross 2.1 eV up, which is the classical barrier to capture without light. Any error in HSE06's gap passes into these energies. Stiff modes rule the phonons' mean energy, so the Huang–Rhys factor is a lower bound. In our tests in GaN, this method's emission peaks were 0.15 to 0.9 eV too low.", "By this method a hole also traps itself in the perfect crystal, by 0.30 eV, so no more than the rest of its depth binds it to the defect.", "F₂ and N₂ are taken as no richer than at 1000 K and 1 bar, and all else is at 0 K. With the Fermi level less than 0.97 eV below the conduction-band bottom its energy is below zero, so it would form until it had pushed the Fermi level back.", "Only the nearest neighbours are listed, so longer bonds may be left out. HSE06 often makes so wide a gap too narrow, by a few tenths of an eV or, in the widest, by over 2 eV, so levels may lie further from one edge or both than is given, and one just inside the true gap may be missed. The edges' error also passes into the formation energies of charged states, and of those with a shallow or localised carrier."]}, "run_times": {"this_property": ["Our DFT code, r²SCAN single point (24 atoms, 24 k-points): 17 s on 4 vCPUs (AMD EPYC).", "Our DFT code, HSE06 single point with band energies (24 atoms, 32 k-points, bands at 1 k-point): 1.7 min on 32 vCPUs (AMD EPYC).", "Our DFT code, r²SCAN single point with band energies (24 atoms, 63 k-points, bands at 4 k-points): 26 s on 4 vCPUs (AMD EPYC).", "Our DFT code, r²SCAN DFPT Γ-point phonons, permittivity and Born charges with their ground state (24 atoms, 32 k-points, further k-points of its own for the field's response): 66 s on 16 vCPUs (AMD EPYC).", "pydefect, finite-size charge corrections, 14 runs: 2 to 6 s each on 4 vCPUs (AMD EPYC), summing to 43 s.", "Our DFT code, r²SCAN single point, 4 runs (72 atoms, 1 k-point): from 38 s (charged cell) to 93 s on 4 vCPUs (Intel Xeon), summing to 4.3 min.", "Our DFT code, r²SCAN single point with band energies (24 atoms, 63 k-points, bands at 13 k-points): 62 s on 4 vCPUs (Intel Xeon).", "Its runs, timed or not, include those on the perfect crystal, and any on an element, but not those behind its hull of competing phases."]}}